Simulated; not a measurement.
{"series": "Crystals in Pnma with 4 Sn, 4 Y and 4 X in the primitive cell: Hall coefficients", "what_changes": "the element X, and at times its site or the structure's type", "about": "These values are gathered from the members' own records, and the series may have further members that aren't given here. A pair of members is compared in the methods that have both. The methods disagree on it if two put it in opposite orders, each by more than any stated margin, and it's otherwise too close to tell if one is within that margin. Signs are counted likewise. A percentage is null where the mean size is within the margin. Agreement between methods doesn't show that they're right.", "quantities": [{"quantity": "the mean weak-field Hall coefficient at 295 K, for equal mean free paths, in 1e-10 m³/C", "methods_and_checks": ["Plane-wave PAW DFT, on perfect crystals at zero pressure, some of which may really be disordered, or stable only at another pressure or temperature. The main method is r²SCAN. Every method takes the main one's 0 K lattice. The transport is semiclassical, and the scattering isn't calculated: all states are assumed to have equal paths. The mean is a third of the Hall tensor's trace, and is negative for electrons. Our Hall coefficients missed their lab check, which was fixed beforehand for equal paths. In 15 nonmagnetic compounds at room temperature, two of them silicides and none an aluminide, the main method's differed from the measured ones by a median 59%, with one sign wrong, and 5 of 14 elements' signs were wrong too. For equal times the compounds' differed by 57%, with no sign wrong. With the phonons' own scattering they differed by 39%, with no sign wrong, in the 14 that gave a value. Most of the measurements are of films or were read off figures, and three doubtful ones were left out. Other studies of three of our worst misses, which we looked for only afterwards, differ from those used by up to tenfold and lie nearer to ours, so these figures may overstate our errors up to twofold."], "members": [{"member": "YNiSn (Pnma)", "note": "In HSE06 the program warned of a possible lower state, with a gap or unpaired spins, though true metals can get that warning too. None was searched for. In r²SCAN its ρλ differs 2.1-fold between directions, so a polycrystal's Hall coefficient can lie far from this mean.", "r²SCAN": 2.58, "PBEsol": 2.47, "LAK": 2.62, "HSE06": 2.53, "r²SCAN with spin–orbit coupling": 2.62}, {"member": "YPdSn (Pnma)", "note": "In HSE06 the program warned of a possible lower state, with a gap or unpaired spins, though true metals can get that warning too. None was searched for. For a field along at least one axis, the Hall coefficient's sign depends on the scattering.", "r²SCAN": 2.74, "PBEsol": 2.92, "LAK": 2.78, "HSE06": 2.87, "r²SCAN with spin–orbit coupling": 2.7}, {"member": "YIrSn (Pnma)", "note": "In HSE06 the program warned of a possible lower state, with a gap or unpaired spins, though true metals can get that warning too. None was searched for. For a field along at least one axis, the Hall coefficient's sign depends on the scattering. In r²SCAN its bands' parts of the mean Hall coefficient for equal paths nearly cancel, so unequal scattering could change even its sign. In r²SCAN its ρλ differs 2.3-fold between directions, so a polycrystal's Hall coefficient can lie far from this mean.", "r²SCAN": 0.837, "PBEsol": 0.528, "LAK": 0.93, "HSE06": 1.16, "r²SCAN with spin–orbit coupling": 1.29}, {"member": "YPtSn (Pnma)", "note": "In HSE06 the program warned of a possible lower state, with a gap or unpaired spins, though true metals can get that warning too. None was searched for. For a field along at least one axis, the Hall coefficient's sign depends on the scattering. In r²SCAN its ρλ differs 2.1-fold between directions, so a polycrystal's Hall coefficient can lie far from this mean.", "r²SCAN": 2.16, "PBEsol": 1.94, "LAK": 2.21, "HSE06": 2.38, "r²SCAN with spin–orbit coupling": 2.33}], "agreement": {"margin": 0.05, "all methods": {"on_each_member's_sign": {"agree": 4, "disagree": 0}, "on_each_pair's_order": {"agree": 6, "disagree": 0}}, "PBEsol against r²SCAN": {"on_each_member's_sign": {"agree": 4, "disagree": 0}, "on_each_pair's_order": {"agree": 6, "disagree": 0}, "mean_difference": -0.115, "mean_absolute_difference_as_percent_of_the_mean_size": 9.8, "mean_absolute_difference_in_changes_between_members_as_percent_of_their_mean_size": 25.7}, "LAK against r²SCAN": {"on_each_member's_sign": {"agree": 4, "disagree": 0}, "on_each_pair's_order": {"agree": 6, "disagree": 0}, "mean_difference": 0.0557, "mean_absolute_difference_as_percent_of_the_mean_size": 2.7, "mean_absolute_difference_in_changes_between_members_as_percent_of_their_mean_size": 2.8}, "HSE06 against r²SCAN": {"on_each_member's_sign": {"agree": 4, "disagree": 0}, "on_each_pair's_order": {"agree": 6, "disagree": 0}, "mean_difference": 0.156, "mean_absolute_difference_as_percent_of_the_mean_size": 8.7, "mean_absolute_difference_in_changes_between_members_as_percent_of_their_mean_size": 19.7}, "r²SCAN with spin–orbit coupling against r²SCAN": {"on_each_member's_sign": {"agree": 4, "disagree": 0}, "on_each_pair's_order": {"agree": 6, "disagree": 0}, "mean_difference": 0.156, "mean_absolute_difference_as_percent_of_the_mean_size": 8.5, "mean_absolute_difference_in_changes_between_members_as_percent_of_their_mean_size": 26.3}}}, {"quantity": "the mean weak-field Hall coefficient at 295 K, for equal relaxation times, in 1e-10 m³/C", "methods_and_checks": ["Plane-wave PAW DFT, on perfect crystals at zero pressure, some of which may really be disordered, or stable only at another pressure or temperature. The main method is r²SCAN. Every method takes the main one's 0 K lattice. The transport is semiclassical, and the scattering isn't calculated: all states are assumed to have equal times. The mean is a third of the Hall tensor's trace, and is negative for electrons. Our Hall coefficients missed their lab check, which was fixed beforehand for equal paths. In 15 nonmagnetic compounds at room temperature, two of them silicides and none an aluminide, the main method's differed from the measured ones by a median 59%, with one sign wrong, and 5 of 14 elements' signs were wrong too. For equal times the compounds' differed by 57%, with no sign wrong. With the phonons' own scattering they differed by 39%, with no sign wrong, in the 14 that gave a value. Most of the measurements are of films or were read off figures, and three doubtful ones were left out. Other studies of three of our worst misses, which we looked for only afterwards, differ from those used by up to tenfold and lie nearer to ours, so these figures may overstate our errors up to twofold."], "members": [{"member": "YNiSn (Pnma)", "note": "In HSE06 the program warned of a possible lower state, with a gap or unpaired spins, though true metals can get that warning too. None was searched for. In r²SCAN its ρλ differs 2.1-fold between directions, so a polycrystal's Hall coefficient can lie far from this mean.", "r²SCAN": 3.69, "PBEsol": 3.55, "LAK": 3.58, "HSE06": 3.61, "r²SCAN with spin–orbit coupling": 3.81}, {"member": "YPdSn (Pnma)", "note": "In HSE06 the program warned of a possible lower state, with a gap or unpaired spins, though true metals can get that warning too. None was searched for. For a field along at least one axis, the Hall coefficient's sign depends on the scattering.", "r²SCAN": 4.2, "PBEsol": 4.04, "LAK": 4.16, "HSE06": 4.21, "r²SCAN with spin–orbit coupling": 4.26}, {"member": "YIrSn (Pnma)", "note": "In HSE06 the program warned of a possible lower state, with a gap or unpaired spins, though true metals can get that warning too. None was searched for. For a field along at least one axis, the Hall coefficient's sign depends on the scattering. In r²SCAN its bands' parts of the mean Hall coefficient for equal paths nearly cancel, so unequal scattering could change even its sign. In r²SCAN its ρλ differs 2.3-fold between directions, so a polycrystal's Hall coefficient can lie far from this mean.", "r²SCAN": 4.33, "PBEsol": 4.23, "LAK": 4.48, "HSE06": 4.51, "r²SCAN with spin–orbit coupling": 4.6}, {"member": "YPtSn (Pnma)", "note": "In HSE06 the program warned of a possible lower state, with a gap or unpaired spins, though true metals can get that warning too. None was searched for. For a field along at least one axis, the Hall coefficient's sign depends on the scattering. In r²SCAN its ρλ differs 2.1-fold between directions, so a polycrystal's Hall coefficient can lie far from this mean.", "r²SCAN": 4.52, "PBEsol": 4.13, "LAK": 4.69, "HSE06": 4.46, "r²SCAN with spin–orbit coupling": 4.42}], "agreement": {"margin": 0.05, "all methods": {"on_each_member's_sign": {"agree": 4, "disagree": 0}, "on_each_pair's_order": {"agree": 5, "disagree": 1}}, "PBEsol against r²SCAN": {"on_each_member's_sign": {"agree": 4, "disagree": 0}, "on_each_pair's_order": {"agree": 5, "disagree": 1}, "mean_difference": -0.197, "mean_absolute_difference_as_percent_of_the_mean_size": 4.7, "mean_absolute_difference_in_changes_between_members_as_percent_of_their_mean_size": 34.0}, "LAK against r²SCAN": {"on_each_member's_sign": {"agree": 4, "disagree": 0}, "on_each_pair's_order": {"agree": 6, "disagree": 0}, "mean_difference": 0.0425, "mean_absolute_difference_as_percent_of_the_mean_size": 2.8, "mean_absolute_difference_in_changes_between_members_as_percent_of_their_mean_size": 39.3}, "HSE06 against r²SCAN": {"on_each_member's_sign": {"agree": 4, "disagree": 0}, "on_each_pair's_order": {"agree": 5, "disagree": 0, "too_close_to_tell": 1}, "mean_difference": 0.0125, "mean_absolute_difference_as_percent_of_the_mean_size": 2.0, "mean_absolute_difference_in_changes_between_members_as_percent_of_their_mean_size": 32.4}, "r²SCAN with spin–orbit coupling against r²SCAN": {"on_each_member's_sign": {"agree": 4, "disagree": 0}, "on_each_pair's_order": {"agree": 5, "disagree": 1}, "mean_difference": 0.0875, "mean_absolute_difference_as_percent_of_the_mean_size": 3.3, "mean_absolute_difference_in_changes_between_members_as_percent_of_their_mean_size": 44.7}}}, {"quantity": "the transverse magnetoresistance at 295 K, in 10 T and for a path of 10 nm, in %", "methods_and_checks": ["Plane-wave PAW DFT, on perfect crystals at zero pressure, some of which may really be disordered, or stable only at another pressure or temperature. The main method is r²SCAN. Every method takes the main one's 0 K lattice. The transport is semiclassical, and the scattering isn't calculated: all states are assumed to have equal paths. It's a mean over three axes at right angles, and has no lab check."], "members": [{"member": "YNiSn (Pnma)", "note": "In HSE06 the program warned of a possible lower state, with a gap or unpaired spins, though true metals can get that warning too. None was searched for.", "r²SCAN": 2.3, "PBEsol": 2.4, "LAK": 2.2, "HSE06": 2.1, "r²SCAN with spin–orbit coupling": 3.1}, {"member": "YPdSn (Pnma)", "note": "In HSE06 the program warned of a possible lower state, with a gap or unpaired spins, though true metals can get that warning too. None was searched for.", "r²SCAN": 2.4, "PBEsol": 2.4, "LAK": 2.4, "HSE06": 2.4, "r²SCAN with spin–orbit coupling": 3.1}, {"member": "YIrSn (Pnma)", "note": "In HSE06 the program warned of a possible lower state, with a gap or unpaired spins, though true metals can get that warning too. None was searched for.", "r²SCAN": 2.5, "PBEsol": 2.6, "LAK": 2.4, "HSE06": 2.3, "r²SCAN with spin–orbit coupling": 2.3}, {"member": "YPtSn (Pnma)", "note": "In HSE06 the program warned of a possible lower state, with a gap or unpaired spins, though true metals can get that warning too. None was searched for.", "r²SCAN": 2.4, "PBEsol": 2.4, "LAK": 2.4, "HSE06": 2.4, "r²SCAN with spin–orbit coupling": 3.2}], "agreement": {"margin": 0.01, "all methods": {"on_each_member's_sign": {"agree": 4, "disagree": 0}, "on_each_pair's_order": {"agree": 0, "disagree": 3, "too_close_to_tell": 3}}, "PBEsol against r²SCAN": {"on_each_member's_sign": {"agree": 4, "disagree": 0}, "on_each_pair's_order": {"agree": 3, "disagree": 0, "too_close_to_tell": 3}, "mean_difference": 0.05, "mean_absolute_difference_as_percent_of_the_mean_size": 2.1, "mean_absolute_difference_in_changes_between_members_as_percent_of_their_mean_size": 66.7}, "LAK against r²SCAN": {"on_each_member's_sign": {"agree": 4, "disagree": 0}, "on_each_pair's_order": {"agree": 3, "disagree": 0, "too_close_to_tell": 3}, "mean_difference": -0.05, "mean_absolute_difference_as_percent_of_the_mean_size": 2.1, "mean_absolute_difference_in_changes_between_members_as_percent_of_their_mean_size": 66.7}, "HSE06 against r²SCAN": {"on_each_member's_sign": {"agree": 4, "disagree": 0}, "on_each_pair's_order": {"agree": 3, "disagree": 2, "too_close_to_tell": 1}, "mean_difference": -0.1, "mean_absolute_difference_as_percent_of_the_mean_size": 4.2, "mean_absolute_difference_in_changes_between_members_as_percent_of_their_mean_size": 133.3}, "r²SCAN with spin–orbit coupling against r²SCAN": {"on_each_member's_sign": {"agree": 4, "disagree": 0}, "on_each_pair's_order": {"agree": 1, "disagree": 3, "too_close_to_tell": 2}, "mean_difference": 0.525, "mean_absolute_difference_as_percent_of_the_mean_size": 26.0, "mean_absolute_difference_in_changes_between_members_as_percent_of_their_mean_size": 516.7}}}]}